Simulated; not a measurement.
{"material": "amorphous SiO₂/largely crystalline HfO₂ with an oxide layer of Ca", "family": "dipole layers between amorphous silica and largely crystalline hafnia", "design": {"dopant": "Ca", "codopant": null, "share": 50}, "added_cations_1e14_per_cm2": {"Ca": 7.26}, "method": "Learned potentials made this structure. NEP89 quenched the two films, and PET-MAD relaxed them, and then, with every mass set to 25 u, melted the middle of the stack at 5000 K, held it at 3200 K for 4.5 ps, cooled it to 1400 K in 9 ps and then to 100 K, and relaxed it. r²SCAN at 500 eV (PAW, Γ point, dipole correction) then relaxed it for up to 12 steps, towards 0.12 eV/Å. Atoms tagged 0 stayed where the potentials put them, and those tagged 2 moved as one body. The undoped stacks' and crystalline oxides' values were calculated beforehand in the DFT code, with the same PAW files. A threshold shift is the vacuum step of a blank, which is the same stack with a layer of HfO₂, less this stack's.", "check_against_measurements": "This method missed its check: for six elements, differences between mean shifts were 0.32 V off, where 0.25 was allowed and predicting no change gives 0.44. That supports a large change's direction, and not its size. The other quantities are unchecked. No measured shift was compared for Ca.", "limits": "There is no silicon channel, gate metal or fixed charge, and the layer was put at the interface by hand. The potentials have no explicit long-range electrostatics. PET-MAD's energies favour large dipoles more than r²SCAN's do, so it probably exaggerates differences between layers. The slab's free faces can set its gap. The melt's height is fixed by an assumed volume for each oxide, which the added thickness mostly repeats.", "note": "This is one small glass. Its step scatters from glass to glass by 0.6 to 1.2 V, depending on the layer, so only the mean of many is a prediction. A state's shares are as the DFT code divides it among the atoms, and another division would give other shares.", "zero_of_the_shifts": "The blank only adds HfO₂ to HfO₂, which should shift nothing, yet its vacuum step lies 0.26 ± 0.05 V from that of the stack with no layer, for an unknown cause. So the zero of these shifts is unsure by about that much, and those from the blank were mostly more negative than the measured ones.", "threshold_shift_of_all_cells_V": {"mean": -0.842, "standard_error": 0.079, "cells": 128, "mean_from_the_stack_with_no_layer": -0.578}, "r2SCAN": {"vacuum_step_hafnia_less_silica_eV": -1.268, "slab_gap_eV": 3.952, "highest_filled_state_shares": {"O": 0.95, "Si": 0.03, "Hf": 0.0, "Ca": 0.02}, "lowest_empty_state_shares": {"O": 0.39, "Si": 0.0, "Hf": 0.6, "Ca": 0.0}, "threshold_shift_V": -0.32, "largest_force_left_eV_per_angstrom": 0.101, "dopants": {"Ca": {"effective_coordination_number": 4.63, "oxygen_bond_angstrom": 2.337, "share_of_its_oxygens_on_Si": 0.54, "share_of_its_oxygens_on_Hf": 0.61}}, "Si_O_Si_bridges": 41, "oxygens_on_one_Si": 14, "O_O_bonds": 0}, "structure_from_the_learned_potentials": {"cell_angstrom": [10.5, 10.5, 29.0], "elements": "O Si O O Si O O O O O O O Si Si O O Si Si O O Si O O O O O O Si Si O Si Si O Si Si Si O Si O O O Si Si O O O O O Si Si O O Si Si O O O O O O Si O O O O Si O O O O Si O O O O Hf O O Hf O O O O O O O Hf O O O O O O Hf O O O O Hf O O O Hf Hf O O Hf Hf O O O O O O O O Hf O Hf O Hf Hf O Hf O Hf O Hf O Hf Hf O Hf O O Hf O Hf Hf O O Hf O Hf Ca Ca Ca Ca Ca O O O Ca O Ca O O Ca O O", "tags": "1110101000100111000001001001111110110001010111110001001000010100101100101222221122111122212121221122121111222111111212221222212121112121222112111111111111111111", "positions_angstrom": [[2.959, 5.48, 10.507], [1.609, 8.283, 12.152], [4.649, 2.731, 12.723], [10.174, 3.996, 5.477], [4.318, 1.997, 11.3], [6.128, 1.006, 5.955], [5.615, 1.493, 10.448], [4.032, 7.667, 8.578], [0.287, 7.834, 7.793], [8.171, 8.088, 8.142], [3.486, 0.673, 11.775], [9.475, 1.37, 5.868], [5.433, 10.312, 6.849], [3.832, 4.328, 9.792], [9.854, 8.889, 10.122], [10.12, 1.062, 11.044], [9.619, 8.668, 8.542], [2.504, 10.096, 7.11], [2.319, 4.42, 5.855], [2.261, 8.677, 6.308], [0.765, 8.012, 6.248], [7.005, 6.855, 10.244], [1.303, 0.606, 6.738], [10.314, 9.224, 5.637], [8.293, 9.825, 11.947], [5.412, 8.695, 6.531], [7.575, 3.194, 5.779], [4.512, 2.628, 14.352], [4.163, 9.759, 12.08], [5.348, 4.556, 10.266], [7.21, 9.864, 13.157], [9.108, 2.314, 10.635], [10.059, 3.715, 10.012], [4.936, 7.294, 7.274], [6.985, 6.819, 14.013], [1.522, 3.08, 14.625], [6.409, 2.52, 8.081], [6.594, 1.3, 9.142], [6.242, 6.45, 7.721], [0.818, 3.759, 15.992], [8.523, 5.543, 8.701], [9.785, 9.985, 11.323], [10.264, 0.127, 6.522], [8.12, 1.442, 9.63], [4.318, 1.142, 15.005], [3.056, 8.817, 12.867], [5.748, 6.399, 13.085], [5.631, 9.899, 12.717], [9.132, 2.937, 6.185], [0.816, 5.0, 6.109], [6.099, 10.469, 8.332], [1.053, 6.917, 12.716], [6.217, 2.586, 6.456], [9.75, 4.507, 8.574], [3.171, 3.552, 14.845], [9.269, 3.171, 7.789], [0.504, 5.069, 7.707], [4.152, 6.164, 6.397], [0.719, 6.55, 5.545], [2.022, 8.126, 10.559], [3.755, 4.588, 6.628], [3.312, 2.869, 10.394], [2.544, 9.824, 8.703], [3.454, 4.271, 8.192], [0.47, 9.483, 12.369], [7.463, 6.754, 8.714], [8.294, 5.955, 13.72], [8.31, 3.028, 11.769], [3.888, 0.28, 6.708], [4.923, 3.544, 6.129], [3.189, 8.652, 9.572], [9.679, 10.195, 7.985], [3.411, 0.689, 19.722], [2.817, 2.387, 21.503], [0.092, 2.379, 21.698], [4.221, 7.628, 21.993], [2.85, 0.63, 23.454], [8.101, 0.631, 23.455], [9.9, 3.946, 17.731], [0.888, 0.25, 17.002], [0.085, 5.875, 21.702], [8.095, 4.13, 23.469], [4.387, 3.583, 19.865], [6.197, 2.44, 17.488], [3.112, 2.375, 17.391], [7.22, 7.749, 18.425], [9.468, 4.126, 21.994], [2.845, 4.127, 23.464], [0.411, 0.624, 23.513], [5.958, 3.086, 14.933], [2.809, 5.873, 21.506], [9.446, 8.418, 15.515], [8.059, 5.873, 21.508], [8.095, 6.031, 19.207], [8.068, 2.389, 21.508], [0.092, 9.374, 21.694], [3.434, 9.498, 17.209], [4.368, 7.854, 19.861], [1.559, 2.378, 23.086], [8.098, 7.626, 23.459], [8.396, 5.229, 17.346], [5.657, 7.633, 23.523], [7.718, 8.458, 16.416], [9.862, 0.976, 18.092], [2.319, 4.827, 18.937], [6.632, 4.706, 19.323], [4.221, 4.13, 21.993], [6.81, 2.381, 23.09], [5.338, 9.378, 21.701], [8.678, 9.816, 17.719], [9.384, 0.31, 19.918], [7.286, 8.463, 13.977], [9.488, 7.439, 19.9], [2.163, 6.511, 15.6], [0.487, 5.743, 17.599], [0.407, 7.627, 23.518], [2.388, 5.014, 16.759], [5.661, 0.63, 23.516], [9.473, 7.624, 21.99], [5.654, 4.13, 23.522], [7.764, 9.565, 19.47], [4.227, 0.632, 21.99], [2.846, 7.626, 23.461], [6.805, 5.879, 23.093], [5.342, 2.382, 21.7], [6.674, 2.578, 19.378], [5.335, 5.881, 21.707], [3.128, 9.21, 19.225], [2.816, 9.377, 21.505], [0.875, 6.21, 19.519], [6.89, 1.363, 15.892], [9.739, 4.746, 19.665], [1.558, 9.374, 23.086], [1.623, 7.969, 19.199], [8.068, 9.377, 21.506], [2.715, 2.598, 19.326], [0.404, 4.125, 23.52], [9.478, 0.626, 21.988], [6.808, 9.378, 23.088], [6.535, 0.548, 19.581], [0.688, 2.518, 18.653], [1.554, 5.874, 23.09], [6.455, 9.972, 16.284], [2.765, 0.751, 16.376], [1.131, 4.883, 11.554], [10.09, 0.086, 14.944], [6.291, 4.659, 16.561], [4.918, 6.675, 11.032], [4.532, 5.715, 19.24], [0.914, 3.758, 13.356], [6.529, 6.844, 15.63], [1.54, 1.46, 14.77], [7.171, 4.857, 11.727], [8.562, 2.629, 18.676], [4.114, 7.573, 15.788], [4.391, 9.014, 10.631], [7.678, 0.562, 14.112], [10.434, 6.501, 14.701], [4.29, 5.627, 17.031], [8.885, 1.669, 16.326]]}, "structure_after_r2SCAN": {"cell_angstrom": [10.5, 10.5, 29.0], "elements": "O Si O O Si O O O O O O O Si Si O O Si Si O O Si O O O O O O Si Si O Si Si O Si Si Si O Si O O O Si Si O O O O O Si Si O O Si Si O O O O O O Si O O O O Si O O O O Si O O O O Hf O O Hf O O O O O O O Hf O O O O O O Hf O O O O Hf O O O Hf Hf O O Hf Hf O O O O O O O O Hf O Hf O Hf Hf O Hf O Hf O Hf O Hf Hf O Hf O O Hf O Hf Hf O O Hf O Hf Ca Ca Ca Ca Ca O O O Ca O Ca O O Ca O O", "tags": "1110101000100111000001001001111110110001010111110001001000010100101100101222221122111122212121221122121111222111111212221222212121112121222112111111111111111111", "positions_angstrom": [[3.003, 5.486, 10.509], [1.657, 8.278, 12.154], [4.842, 2.778, 12.641], [10.174, 3.996, 5.477], [4.37, 2.008, 11.288], [6.128, 1.006, 5.955], [5.636, 1.461, 10.441], [4.032, 7.667, 8.578], [0.287, 7.834, 7.793], [8.171, 8.088, 8.142], [3.56, 0.702, 11.84], [9.475, 1.37, 5.868], [5.433, 10.312, 6.849], [3.86, 4.331, 9.784], [9.953, 8.834, 10.1], [10.169, 1.03, 10.971], [9.619, 8.668, 8.542], [2.504, 10.096, 7.11], [2.319, 4.42, 5.855], [2.261, 8.677, 6.308], [0.765, 8.012, 6.248], [7.017, 6.863, 10.244], [1.303, 0.606, 6.738], [10.314, 9.224, 5.637], [8.307, 9.771, 11.762], [5.412, 8.695, 6.531], [7.575, 3.194, 5.779], [4.795, 2.595, 14.262], [4.22, 9.766, 12.074], [5.383, 4.558, 10.236], [7.306, 9.801, 13.034], [9.137, 2.284, 10.623], [10.054, 3.71, 10.008], [4.936, 7.294, 7.274], [7.189, 6.776, 13.92], [1.804, 2.945, 14.479], [6.409, 2.52, 8.081], [6.594, 1.3, 9.142], [6.242, 6.45, 7.721], [1.109, 3.611, 15.843], [8.523, 5.543, 8.701], [9.835, 9.96, 11.259], [10.264, 0.127, 6.522], [8.125, 1.448, 9.617], [4.643, 1.076, 14.825], [3.1, 8.829, 12.864], [5.85, 6.392, 13.11], [5.703, 9.799, 12.686], [9.132, 2.937, 6.185], [0.816, 5.0, 6.109], [6.099, 10.469, 8.332], [1.122, 6.909, 12.722], [6.217, 2.586, 6.456], [9.75, 4.507, 8.574], [3.433, 3.468, 14.776], [9.269, 3.171, 7.789], [0.504, 5.069, 7.707], [4.152, 6.164, 6.397], [0.719, 6.55, 5.545], [2.059, 8.115, 10.568], [3.755, 4.588, 6.628], [3.356, 2.868, 10.389], [2.544, 9.824, 8.703], [3.454, 4.271, 8.192], [0.502, 9.478, 12.35], [7.463, 6.754, 8.714], [8.45, 5.876, 13.556], [8.367, 2.953, 11.8], [3.888, 0.28, 6.708], [4.923, 3.544, 6.129], [3.203, 8.657, 9.567], [9.679, 10.195, 7.985], [3.84, 0.533, 19.532], [3.272, 2.24, 21.306], [0.546, 2.232, 21.5], [4.676, 7.482, 21.796], [3.304, 0.484, 23.256], [8.555, 0.484, 23.257], [10.293, 3.803, 17.586], [1.231, 0.084, 16.794], [0.54, 5.729, 21.505], [8.55, 3.983, 23.271], [4.823, 3.424, 19.664], [6.549, 2.362, 17.339], [3.493, 2.138, 17.22], [7.614, 7.642, 18.29], [9.922, 3.979, 21.796], [3.3, 3.981, 23.266], [0.865, 0.477, 23.315], [6.239, 3.068, 14.811], [3.263, 5.726, 21.308], [9.71, 8.331, 15.341], [8.513, 5.727, 21.31], [8.508, 5.918, 19.023], [8.522, 2.243, 21.31], [0.546, 9.227, 21.497], [3.816, 9.33, 16.991], [4.836, 7.721, 19.664], [2.013, 2.232, 22.888], [8.552, 7.48, 23.261], [8.821, 5.14, 17.156], [6.111, 7.487, 23.326], [8.019, 8.4, 16.289], [10.225, 0.837, 17.892], [2.707, 4.633, 18.744], [7.027, 4.615, 19.098], [4.676, 3.983, 21.795], [7.264, 2.235, 22.893], [5.792, 9.231, 21.504], [9.052, 9.688, 17.56], [9.805, 0.173, 19.729], [7.486, 8.413, 13.857], [9.948, 7.285, 19.704], [2.482, 6.355, 15.384], [0.885, 5.63, 17.416], [0.861, 7.48, 23.32], [2.747, 4.876, 16.547], [6.116, 0.483, 23.318], [9.928, 7.478, 21.793], [6.108, 3.983, 23.324], [8.155, 9.456, 19.311], [4.681, 0.485, 21.792], [3.3, 7.48, 23.263], [7.26, 5.732, 22.896], [5.797, 2.236, 21.503], [7.034, 2.473, 19.214], [5.789, 5.735, 21.509], [3.588, 9.062, 19.024], [3.27, 9.23, 21.307], [1.29, 6.066, 19.334], [7.201, 1.3, 15.732], [10.143, 4.605, 19.494], [2.012, 9.227, 22.888], [2.115, 7.782, 19.022], [8.522, 9.23, 21.308], [3.114, 2.446, 19.134], [0.858, 3.979, 23.322], [9.932, 0.479, 21.79], [7.262, 9.232, 22.89], [6.934, 0.444, 19.427], [1.084, 2.355, 18.468], [2.008, 5.727, 22.892], [6.788, 9.934, 16.189], [3.104, 0.564, 16.174], [1.154, 4.907, 11.519], [10.39, -0.017, 14.74], [6.677, 4.586, 16.456], [4.962, 6.678, 11.048], [4.89, 5.576, 19.051], [1.196, 3.625, 13.211], [6.841, 6.78, 15.554], [1.86, 1.332, 14.591], [7.201, 4.76, 11.726], [8.943, 2.506, 18.479], [4.423, 7.409, 15.522], [4.404, 9.049, 10.61], [7.832, 0.517, 13.922], [10.649, 6.382, 14.738], [4.627, 5.506, 16.832], [9.198, 1.5, 16.128]]}, "run_times": ["melt and quench of 2 cells with the learned potential PET-MAD, 64 runs (160 atoms): 2,224 to 5,007 s each on 4 vCPUs (AMD EPYC, Intel Xeon).", "r²SCAN relaxation, 128 runs (160 atoms): 94 to 841 s each on 16 vCPUs (AMD EPYC, Intel Xeon).", "HSE06 single point, 4 runs (160 atoms): 440 to 697 s each on 16 vCPUs (AMD EPYC, Intel Xeon)."]}